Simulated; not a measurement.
{"formula": "Ag2AuF", "space_group": "R3m", "property": "relaxed structure and formation energy", "method": {"name": "r²SCAN", "program": "dft", "known_error": "On compounds other than oxides and halides in our tests, it missed measured formation enthalpies by 0.06 eV per atom and volumes by 1.6% on average. Its competing phases and elements may have used any of our builds. Put on one zero, their energies agreed within 0.13 meV per atom in nine of ten, but about one magnetic run in fifty ended in another state."}, "notes": ["A learned potential took the relaxation's first steps, and DFT finished it. No distortion of lower symmetry was looked for, except any that an order of spins or orbitals brings, so the crystal may be unstable against one.", "The values with spin–orbit coupling rest on a further run, with no atom moved. All the others leave it out.", "The hull is built from a list of measured and predicted phases of these elements, in the same method. Most of those were relaxed by a learned potential and then loosely by DFT, which in a few left the potential's cell as it was.", "In our tests the cohesive energies of 22 transition metals missed by 0.4 eV per atom on average, and a compound carries its elements' errors in proportion.", "The states at the Fermi level are averaged over about 0.1 eV.", "A label such as Ag1 counts that element's sites, in the structure's order.", "The formation energy is relative to fcc Ag, fcc Au and F₂ molecules.", "Our list of phases has no other structure of this formula, so none was compared."], "values": {"formation_energy_eV_per_atom": -0.643, "energy_above_hull_meV_per_atom": 0, "cohesive_energy_eV_per_atom": 3.15, "band_gap_eV": 0.0, "states_at_fermi_level_per_eV_per_atom": 0.15, "unenhanced_sommerfeld_coefficient_mJ_per_K2_per_mol_of_atoms": 0.36, "density_g_per_cm3": 11.6, "volume_Å3_per_atom": 15.45, "magnetic_order": "none", "formation_energy_with_spin_orbit_eV_per_atom": -0.64, "band_gap_with_spin_orbit_eV": 0.0, "states_at_fermi_level_with_spin_orbit_per_eV_per_atom": 0.16, "dimensions_of_bonding": 3, "is_polar": true, "nearest_neighbours_Å": {"Ag–F": 2.45, "Ag–Au": 2.86}, "neighbours": {"Ag1": "3 F at 2.45 Å, 3 Au at 2.86 Å and 6 Ag at 2.96 Å", "Ag2": "3 F at 2.47 Å, 3 Au at 2.87 Å and 6 Ag at 2.96 Å", "Au": "6 Ag (3 at 2.86 and 3 at 2.87 Å) and 6 Au at 2.96 Å [anticuboctahedron]", "F": "6 Ag (3 at 2.45 and 3 at 2.47 Å)"}, "lowest_mixture_of_other_formulas": [{"formula": "Ag2F", "space_group": "P-3m1", "share_of_atoms": 0.417, "formation_energy_eV_per_atom": -0.847, "structure_is_from": "the Materials Project"}, {"formula": "AgAu3", "space_group": "Pm-3m", "share_of_atoms": 0.333, "formation_energy_eV_per_atom": -0.06, "structure_is_from": "the Materials Project"}, {"formula": "Ag5F4", "space_group": "C2/m", "share_of_atoms": 0.25, "formation_energy_eV_per_atom": -1.064, "structure_is_from": "our own calculations"}], "energy_above_that_mixture_meV_per_atom": -4}, "structure": {"cell": {"a": 2.963, "c": 24.382}, "sites": [["Ag", "3a", 0, 0, 0], ["Ag", "3a", 0, 0, 0.1885], ["Au", "3a", 0, 0, 0.4275], ["F", "3a", 0, 0, 0.5947]], "relaxed_in": "r²SCAN", "before_relaxation": {"source": "a calculated one from the Alexandria database", "space_group": "R3m", "cell": {"a": 3.023, "c": 24.548}, "sites": [["Ag", "3a", 0, 0, 0], ["Ag", "3a", 0, 0, 0.1874], ["Au", "3a", 0, 0, 0.4269], ["F", "3a", 0, 0, 0.5943]]}}, "notes_on_the_results": {"notes": ["Through its 3 F, each Ag shares edges with 3 Ag, and corners with 9 Ag (Ag–F–Ag 74 to 180°). That count leaves out Au.", "The relaxed crystal is itself among the listed phases, one from Alexandria.", "No lower state came from starting with parallel spins."]}, "run_times": {"relaxation_and_ground_state": ["The learned potential PET-MAD, first guess at the structure, which DFT may not use (4 atoms): 14 s on 4 vCPUs (Intel Xeon).", "r²SCAN single point, 4 runs (4 atoms): from 5 s (675 k-points, light settings) to 10 s (675 k-points, spin-polarised, light settings) on 4 vCPUs, summing to 31 s.", "r²SCAN relaxation, 2 runs (4 atoms): 8 s (722 k-points, 5 steps) and 2.0 min (4,624 k-points, 7 steps) on 4 vCPUs (AMD EPYC).", "r²SCAN single point with band energies (4 atoms, 784 k-points, bands at 438 k-points): 27 s on 4 vCPUs (Intel Xeon Platinum 8488C).", "r²SCAN single point with density of states (4 atoms, 2,700 k-points): 29 s on 4 vCPUs (Intel Xeon 6975P-C).", "r²SCAN+SOC single point with density of states (4 atoms, 2,700 k-points): 3 s on one H100 GPU.", "Together these used 15 vCPU-minutes and 3 s of an H100."]}}